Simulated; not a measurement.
{"formula": "W3Se4S2", "space_group": "P-6m2", "property": "point defect", "of": {"defect": "Se on S's site"}, "method": {"name": "DD-RSH-CAM supercell at one k-point, with the atoms held where r²SCAN+rVV10 left them after a search in PBEsol, and corrected for its size", "program": "VASP 6.6.1, with our DFT code for the band gap and the permittivities, and pydefect 0.10.1 for the correction"}, "notes": ["Charges from +2 to −2 were calculated, in a supercell of 81 atoms whose images lie 9.8 Å apart. There, at one mean-value k-point, away from Γ, VASP relaxed twelve defect structures with PBEsol, and then, with r²SCAN+rVV10, the best at each charge that the defect held. A relaxation stops, often at its first step in the second functional, once it is predicted to gain under 4 meV more in the first or 8 meV in the second, and that gain is counted. One that runs out of steps may have up to 50 meV left. The size correction (after Kumagai and Oba) uses a static permittivity of 5.3 to 13.9 by axis.", "An electron that might trap itself beside it wasn't sought. Only the nearest neighbours are listed, so longer bonds may be left out.", "The remaining notes are on the crystal's structure and ground state.", "With spin–orbit coupling a gap in r²SCAN+rVV10 is usually too narrow, so it needn't be nearer the real one than the gap without."], "caution": "Some of these results are doubtful; see the notes after them.", "values": {"host_band_gap_eV": 1.17, "stable_charges": [0], "transition_levels": []}, "structure": {"cell": {"a": 3.253, "c": 20.001}, "sites": [["W", "1a", 0, 0, 0], ["W", "2h", "1/3", "2/3", 0.3197], ["Se", "2g", 0, 0, 0.2356], ["Se", "2g", 0, 0, 0.4038], ["S", "2h", "1/3", "2/3", 0.0768]], "relaxed_in": "r²SCAN+rVV10", "starting_structure": "a calculated one from the Alexandria database"}, "ground_state": {"method": "r²SCAN+rVV10", "program": "our DFT code", "energy_above_hull_meV_per_atom": 21, "magnetic_order": "none"}, "notes_on_the_results": {"notes": ["The perfect crystal gains by a distortion that a defect or a carrier set off in another calculation, so it is probably unstable at 0 K, and these numbers are for the undistorted form.", "VASP then ran DD-RSH-CAM on one of the defect's structures and on the perfect cell, with the atoms held. Those are the states that were stable in r²SCAN or might become so, and the hybrid hasn't tested any other charge. The valence-band top is the perfect cell's highest level, moved by r²SCAN's step from its k-point to the true top, and the gap of 1.2 eV is DD-RSH-CAM's by our DFT code. These values leave out spin–orbit coupling, which narrows the ground state's gap by 0.14 eV. DD-RSH-CAM's share of exact exchange falls from 100% at short range to 9% at long range, which is the inverse of the crystal's electronic permittivity, and is half way between at 0.4 Å. Where a band edge is made of d levels whose shell isn't full, DD-RSH-CAM's gap can be far too wide: by 1 to 3 eV in the monoxides from MnO to NiO (Liu et al., 2020, J. Phys.: Condens. Matter 32, 015502). In our tests it is 0.7 eV too wide in TiO₂, whose shell is empty, and in LiCoO₂, whose cobalt has no moment, it is 6.5 eV where HSE06 gives 4.2.", "The defect is neutral at every Fermi level, with no level found in the gap. No positive state was found to be stable in the gap. No negative state was found to be stable in the gap.", "Counting from the valence-band top, the study from r²SCAN+rVV10's energies, in HSE06's gap of 1.1 eV, has no level in the gap.", "At a charge of 0, it has 3 W at 2.54 Å, where S had 3 W at 2.43 Å.", "The remaining notes are on the crystal's structure and ground state.", "At its size, the gap in r²SCAN+rVV10 is typically 20 to 40% too narrow, by our tests, and can be under half the real one."], "on_the_method": {"known_error": "This sort of defect wasn't checked systematically, but donors' levels deeper than 0.1 eV were 0.4 eV from measured ones on average, and anion vacancies' 0.2 eV."}}, "run_times": {"this_property": ["Our DFT code, r²SCAN DFPT permittivity and Born charges with their ground state (9 atoms, 200 k-points, further k-points of its own for the field's response): 26 s on 16 vCPUs (AMD EPYC).", "Our DFT code, RPA@r²SCAN dielectric matrix at one q-point with its ground state (9 atoms, 9 k-points, 765 empty bands, 150 eV screening cutoff): 31 s on 16 vCPUs (Intel Xeon).", "Our DFT code, DD-RSH-CAM single point, 2 runs (9 atoms, 128 k-points): 76 to 88 s each on 16 vCPUs (Intel Xeon).", "Our DFT code, DD-RSH-CAM's screened stand-in single point with band energies (9 atoms, 128 k-points, bands at 3 k-points): 1.9 min on 16 vCPUs (Intel Xeon).", "Our DFT code, r²SCAN single point, 2 runs (9 atoms): 12 s (98 k-points) and 19 s (288 k-points) on 4 vCPUs (AMD EPYC).", "Our DFT code, r²SCAN single point with band energies, 3 runs (9 atoms, 200 k-points): from 18 s (bands at 6 k-points) to 24 s (bands at 79 k-points) on 4 vCPUs (AMD EPYC), summing to 65 s.", "Our DFT code, HSE06 single point with band energies (9 atoms, 128 k-points, bands at 3 k-points): 1.8 min on 16 vCPUs (Intel Xeon).", "Our DFT code, HSE06 single point (9 atoms, 128 k-points): 55 s on 16 vCPUs (Intel Xeon).", "Our DFT code, r²SCAN single point with band energies (9 atoms, 162 k-points, bands at 4 k-points): 13 s on 4 vCPUs (Intel Xeon).", "Our DFT code, r²SCAN DFPT Γ-point phonons, permittivity and Born charges with their ground state (9 atoms, 200 k-points, further k-points of its own for the field's response): 65 s on 16 vCPUs (Intel Xeon).", "pydefect, finite-size charge corrections, 12 runs: 2 to 4 s each on 4 vCPUs, summing to 30 s.", "Its runs, timed or not, include those on the perfect crystal, and the semilocal search for the defect's structures."]}}